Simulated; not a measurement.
{"formula": "Y6ZnTe3Se2", "space_group": "C2/m", "property": "relaxed structure and formation energy", "method": {"name": "r²SCAN+rVV10", "program": "dft"}, "notes": ["A learned potential took the relaxation's first steps, and DFT finished it. No distortion of lower symmetry was looked for, except any that an order of spins or orbitals brings, so the crystal may be unstable against one.", "The values with spin–orbit coupling rest on a further run, with no atom moved. All the others leave it out.", "The hull is built from a list of measured and predicted phases of these elements, in the same method. Most of those were relaxed by a learned potential and then loosely by DFT, which in a few left the potential's cell as it was.", "In our tests the cohesive energies of 22 transition metals missed by 0.4 eV per atom on average, and a compound carries its elements' errors in proportion.", "The states at the Fermi level are averaged over about 0.1 eV.", "A label such as Y1 counts that element's sites, in the structure's order.", "Our list of phases has no other structure of this formula, so none was compared."], "structure": {"cell": {"a": 7.269, "b": 12.565, "c": 7.41, "beta": 108.94}, "sites": [["Y", "4i", 0.2467, 0, 0.7757], ["Y", "8j", 0.2343, 0.161, 0.2214], ["Zn", "2a", 0, 0, 0], ["Te", "2d", 0, 0.5, 0.5], ["Te", "4h", 0, 0.1716, 0.5], ["Se", "4g", 0, 0.3344, 0]], "relaxed_in": "r²SCAN+rVV10", "before_relaxation": {"source": "a calculated one from the Alexandria database", "space_group": "C2/m", "cell": {"a": 7.31, "b": 12.641, "c": 7.461, "beta": 108.94}, "sites": [["Y", "4i", 0.2486, 0, 0.7759], ["Y", "8j", 0.2354, 0.1621, 0.2218], ["Zn", "2a", 0, 0, 0], ["Te", "2d", 0, 0.5, 0.5], ["Te", "4h", 0, 0.1708, 0.5], ["Se", "4g", 0, 0.3345, 0]]}}, "values": {"formation_energy_eV_per_atom": -1.573, "energy_above_hull_meV_per_atom": 0, "cohesive_energy_eV_per_atom": 4.96, "band_gap_eV": 0.0, "states_at_fermi_level_per_eV_per_atom": 0.35, "unenhanced_sommerfeld_coefficient_mJ_per_K2_per_mol_of_atoms": 0.83, "density_g_per_cm3": 5.91, "volume_Å3_per_atom": 26.67, "magnetic_order": "none", "formation_energy_with_spin_orbit_eV_per_atom": -1.568, "band_gap_with_spin_orbit_eV": 0.0, "states_at_fermi_level_with_spin_orbit_per_eV_per_atom": 0.35, "dimensions_of_bonding": 3, "is_polar": false, "nearest_neighbours_Å": {"Y–Zn": 2.81, "Y–Se": 2.91, "Y–Te": 3.08}, "neighbours": {"Y1": "1 Zn at 2.81 Å, 2 Se at 2.91 Å and 3 Te (2 at 3.11 and 1 at 3.16 Å)", "Y2": "1 Zn at 2.81 Å, 2 Se at 2.91 and 2.92 Å and 3 Te (2 at 3.08 and 1 at 3.14 Å)", "Zn": "6 Y at 2.81 Å [octahedron]", "Te1": "6 Y (4 at 3.08 and 2 at 3.16 Å)", "Te2": "6 Y (2 at 3.08, 2 at 3.11 and 2 at 3.14 Å)", "Se": "6 Y (4 at 2.91 and 2 at 2.92 Å)"}, "shortest_distances_of_other_pairs_Å": {"Y–Y": 3.89}, "lowest_mixture_of_other_formulas": [{"formula": "Y6ZnTe5", "space_group": "C2/m", "share_of_atoms": 0.6, "formation_energy_eV_per_atom": -1.411, "structure_is_from": "Alexandria"}, {"formula": "Y6ZnSe5", "space_group": "C2/m", "share_of_atoms": 0.4, "formation_energy_eV_per_atom": -1.811, "structure_is_from": "Alexandria"}], "energy_above_that_mixture_meV_per_atom": -2}, "notes_on_the_results": {"notes": ["Through its 3 Te and 2 Se, each Y shares edges with 8 Y, and corners with 9 Y (Y–Se/Te–Y 82 to 180°). That count leaves out Zn.", "The formation energy is relative to hcp Y (ferromagnetic in r²SCAN+rVV10, unlike the real metal; the moments lower that metal by about 40 meV per Y atom), hcp Zn, trigonal Te and trigonal Se.", "The relaxed crystal is itself among the listed phases, one from Alexandria.", "No lower state came from starting with parallel spins."], "on_the_method": {"known_error": "On compounds with a large volume per atom in our tests, it missed measured formation enthalpies by 0.06 eV per atom and volumes by 1.7% on average. Its competing phases and elements may have used any of our builds. Put on one zero, their energies agreed within 0.13 meV per atom in nine of ten, but about one magnetic run in fifty ended in another state."}}, "run_times": {"relaxation_and_ground_state": ["The learned potential PET-MAD, first guess at the structure, which DFT may not use (12 atoms): 19 s on 4 vCPUs (AMD EPYC).", "r²SCAN+rVV10 single point, 2 runs (12 atoms): 15 s (96 k-points, light settings) and 21 s (30 k-points, spin-polarised) on 4 vCPUs (AMD EPYC).", "r²SCAN+rVV10 single point, 3 runs (12 atoms): from 10 s to 15 s (both of those: 96 k-points, spin-polarised, light settings) on 16 vCPUs, summing to 38 s.", "r²SCAN+rVV10 relaxation (12 atoms, 5×5×5 k-mesh, 5 steps): 15 s on 16 vCPUs (AMD EPYC).", "r²SCAN+rVV10 single point with band energies (12 atoms, 160 k-points, bands at 241 k-points): 26 s on 16 vCPUs (AMD EPYC).", "r²SCAN+rVV10 single point with density of states (12 atoms, 63 k-points, 504-point k-mesh for the density of states): 15 s on 16 vCPUs (AMD EPYC).", "r²SCAN+rVV10+SOC single point with density of states (12 atoms, 63 k-points, 504-point k-mesh for the density of states): 53 s on 16 vCPUs (AMD EPYC).", "Together these used 43 vCPU-minutes."]}}